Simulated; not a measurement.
{"formula": "NbMn4Al", "space_group": "F-43m", "property": "magnetic moments under pressure", "method": {"name": "r²SCAN, from cells of slightly less and more volume with the shape and atoms relaxed, at 0 K", "program": "dft", "known_error": "In our tests of r²SCAN on three strongly magnetic metals, the net moment's fall with pressure was within 12% of the measured one in two of them, but three times too small in YFe₂, and in 29 crystals whose d ln m/d ln V was 1 or more, another meta-GGA found no magnetic order in half, and typically differed by a factor of two in the rest."}, "notes": ["r²SCAN can give V, Cr or Mn moments that are too large, or that the real metal lacks, and may then make it far too soft. In one test, on ten metals in which a third or more of the atoms were of those elements and had at least 1 μB, three bulk moduli were 24 to 43% below the measured ones, and the rest within 18%.", "The remaining notes are on the crystal's structure and ground state.", "r²SCAN can give a metal moments that are too large, or that the real one lacks, and can choose the wrong order."], "caution": "The crystal's structure or ground state is in some doubt; see the notes after the results.", "structure": {"cell": {"a": 6.858}, "sites": [["Nb", "4a", 0, 0, 0], ["Mn", "16e", 0.6236, 0.6236, 0.6236], ["Al", "4c", 0.25, 0.25, 0.25]], "relaxed_in": "r²SCAN", "starting_structure": "a calculated one from the Alexandria database"}, "values": {"log_moment_slope_with_log_volume": 2.44, "hydrostatic_bulk_modulus_GPa": 113}, "ground_state": {"method": "r²SCAN", "program": "dft", "energy_above_hull_meV_per_atom": 86, "magnetic_order": "antiferromagnetic"}, "notes_on_the_results": {"notes": ["With 2% less and more volume (steps of 0.02 in ln V), and the shape and atoms relaxed, in the same magnetic order, the pressure changes by +2.42 and −2.11 GPa, which is a bulk modulus of 113 GPa.", "The integral of the spin density's size, which is 1.74 μB per atom, changes by −4.88% when squeezed and by +4.89% when stretched, so d ln m/d ln V is 2.44.", "The remaining notes are on the crystal's structure and ground state.", "In its magnetic order, a distortion strains the crystal by up to 0.6% and shifts atoms by up to 0.04 Å, which is averaged out in the structure that is given."]}, "run_times": {"this_property": ["r²SCAN relaxation in a fixed cell, 5 runs (12 atoms, 490 k-points, spin-polarised): from 28 s (2 steps) to 38 s (4 steps) on 16 vCPUs (AMD EPYC), summing to 2.8 min."]}}